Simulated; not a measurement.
{"formula": "LaFeSi2", "space_group": "P-1", "property": "altermagnetism and spin splitting", "method": {"name": "r²SCAN", "program": "dft", "known_error": "Its classing of a given order agreed with a second analysis for all 137 antiferromagnets in our tests, so it is as sure as the calculated order and structure."}, "notes": ["These values belong to the calculated collinear order, which may well not be the real one, and another order would have others.", "The remaining notes are on the crystal's structure and ground state.", "r²SCAN puts the magnetic metals Cr, Fe and Co too low in energy beside many of their compounds, so one that has been made can seem unstable, most of all where that element is among its competing phases.", "r²SCAN can give a metal moments that are too large, or that the real one lacks, and can choose the wrong order."], "caution": "The crystal's structure or ground state is in some doubt; see the notes after the results.", "values": {"is_altermagnet": false, "largest_spin_moment_within_a_sphere_μB": 1.98}, "structure": {"cell": {"a": 4.078, "b": 4.456, "c": 8.38, "alpha": 76.45, "beta": 90, "gamma": 89.89}, "sites": [["La", "2i", 0.2494, 0.3975, 0.2049], ["Fe", "2i", 0.2565, 0.1171, 0.6126], ["Si", "2i", 0.247, 0.6749, 0.5058], ["Si", "2i", 0.251, 0.0414, 0.9084]], "relaxed_in": "r²SCAN", "starting_structure": "a guess, made by putting other elements into a known structure and scaling its cell"}, "ground_state": {"method": "r²SCAN", "program": "dft", "energy_above_hull_meV_per_atom": 14, "magnetic_order": "antiferromagnetic"}, "notes_on_the_results": {"notes": ["In the calculated order, spins are parallel out to 3.08 Å, and opposed in all of the Fe–Fe pairs at 3.16 Å and in all at 4.02 Å. The real crystal's pattern can be another.", "It isn't an altermagnet, since a translation takes one spin's atoms to the other's, which makes the two spins' bands the same at every k-point. None of the orders that were searched is one.", "The remaining notes are on the crystal's structure and ground state.", "The crystal's structure is within 0.1 Å of space group P2_1/m.", "The crystal's relaxation began in space group Cmcm with 8 atoms in the primitive cell, and didn't keep that symmetry.", "Another structure of this formula, one from the Materials Project in space group Cmcm, lies 11 meV per atom below the crystal.", "Against the structure on which the magnetic orders were first compared, the lowest one's relaxation strains the crystal by up to 3.2% and shifts atoms by up to 0.35 Å."]}}